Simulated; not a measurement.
{"formula": "Y(SeO4)F", "space_group": "C2/m", "property": "Seebeck coefficient against doping and temperature", "of": {"carriers": "electrons"}, "method": {"name": "Boltzmann equation at a constant relaxation time, on r²SCAN's bands with spin–orbit coupling", "program": "The DFT code and BoltzTraP2 26.3.1", "known_error": "In our only tests with gaps over 1 eV in r²SCAN, on three oxides and TiCoSb, whose gaps reach 2.2 eV, it fell short of all 14 measured coefficients, typically by a third."}, "notes": ["BoltzTraP2 interpolated the bands from 239 k-points that symmetry leaves distinct, and misses further points near the edges by about 1 meV.", "Each mass is that of one parabolic band with as many electrons and the same conductivity or Seebeck coefficient.", "The values without an axis are for grains of all orientations side by side. In so low a symmetry the axes are the conductivity's principal ones, which are found anew at each doping and temperature.", "While one sign of carrier conducts, the coefficient depends on how the relaxation time changes with energy, and not on its length. The second set of values has scattering in proportion to the density of states, which in doped crystals missed measurements by more, nearly always falling short, and sometimes had the wrong sign.", "Doping only moves the Fermi level in the static crystal's bands, which is crude at 10²¹ per cm³. Phonon drag and polarons are left out, and whether the crystal can be so doped or so heated isn't calculated.", "The remaining notes are on the crystal's structure and ground state.", "The gap in r²SCAN is typically 20 to 30% too narrow, by our tests."], "values": {"net_doping_per_cm3": [1e+18, 1e+19, 1e+20, 1e+21], "seebeck_coefficient_microvolt_per_K": {"300 K": [-508, -314, -155, -71], "600 K": [-651, -454, -269, -120], "900 K": [-719, -521, -327, -149]}, "seebeck_coefficient_with_scattering_by_density_of_states_microvolt_per_K": {"300 K": [-428, -234, -66, -22], "600 K": [-541, -344, -158, -57], "900 K": [-620, -422, -232, -95]}, "seebeck_coefficient_by_axis_microvolt_per_K": {"best conducting": {"300 K": [-525, -332, -176, -81], "600 K": [-678, -481, -293, -134], "900 K": [-740, -542, -346, -161]}, "second": {"300 K": [-494, -300, -135, -38], "600 K": [-611, -414, -226, -65], "900 K": [-666, -468, -273, -89]}, "third": {"300 K": [-478, -282, -105, -28], "600 K": [-577, -380, -191, -55], "900 K": [-642, -444, -251, -89]}}, "conductivity_over_relaxation_time_1e18_per_ohm_m_s": {"300 K": [0.027, 0.26, 2.3, 16], "600 K": [0.02, 0.2, 1.9, 15], "900 K": [0.016, 0.16, 1.6, 13]}, "conductivity_over_relaxation_time_by_axis_1e18_per_ohm_m_s": {"best conducting": {"300 K": [0.044, 0.44, 4.2, 38], "600 K": [0.04, 0.4, 3.9, 36], "900 K": [0.036, 0.36, 3.6, 34]}, "second": {"300 K": [0.02, 0.2, 1.7, 7.9], "600 K": [0.012, 0.12, 1.1, 6.2], "900 K": [0.0081, 0.08, 0.76, 4.9]}, "third": {"300 K": [0.015, 0.15, 1.1, 2.7], "600 K": [0.0075, 0.073, 0.62, 2.4], "900 K": [0.0042, 0.042, 0.38, 2.0]}}, "fermi_level_above_the_conduction_band_bottom_eV": {"300 K": [-0.08, -0.02, 0.06, 0.19], "600 K": [-0.25, -0.13, 0.0, 0.17], "900 K": [-0.44, -0.26, -0.08, 0.14]}, "conductivity_mass_in_electron_masses": {"300 K": [1.1, 1.1, 1.2, 1.7], "600 K": [1.4, 1.4, 1.5, 1.9], "900 K": [1.7, 1.7, 1.8, 2.1]}, "seebeck_mass_in_electron_masses": {"300 K": [1.1, 1.1, 1.4, 2.4], "600 K": [1.7, 1.7, 1.8, 2.2], "900 K": [1.9, 1.9, 2.0, 2.0]}, "highest_power_factor_over_relaxation_time_1e10_W_per_m_K2_s": {"300 K": 8.6, "600 K": 22, "900 K": 30}, "doping_at_that_power_factor_per_cm3": {"300 K": 6e+20, "600 K": 7e+20, "900 K": 8e+20}, "seebeck_coefficient_at_that_power_factor_microvolt_per_K": {"300 K": -91, "600 K": -140, "900 K": -169}, "with_a_coefficient_of_at_least_100_microvolt_per_K": {"highest_power_factor_over_relaxation_time_1e10_W_per_m_K2_s": {"300 K": 8.4}, "doping_at_that_power_factor_per_cm3": {"300 K": 4e+20}, "seebeck_coefficient_at_that_power_factor_microvolt_per_K": {"300 K": -100}}, "gap_of_these_bands_eV": 5.06}, "structure": {"cell": {"a": 9.065, "b": 7.114, "c": 6.657, "beta": 106.1}, "sites": [["Y", "4i", 0.2053, 0, 0.1199], ["Se", "4i", 0.35, 0, 0.7188], ["O", "4i", 0.2392, 0, 0.4824], ["O", "4i", 0.469, 0, 0.2686], ["O", "8j", 0.1922, 0.3228, 0.1438], ["F", "4i", 0.0226, 0, 0.8258]], "relaxed_in": "r²SCAN", "starting_structure": "a calculated one from the Alexandria database"}, "ground_state": {"method": "r²SCAN", "program": "dft", "energy_above_hull_meV_per_atom": 0, "magnetic_order": "none"}, "notes_on_the_results": {"notes": ["The bands have a gap of 5.06 eV, against a gap of 5.06 eV without spin–orbit coupling.", "Within 0.3 eV of their bottom, the conduction bands have minima at Γ (one valley) and at the zone-boundary point k = (1, 0, 0) (one valley, 0.19 eV higher). Here k is in the reciprocal axes of the conventional cell. Valleys with a barrier of under 15 meV between them count as one.", "The highest power factor is sought among the dopings of 10¹⁷ to 10²¹ per cm³ that give the coefficient the carriers' own sign, and leave the Fermi level within 0.5 eV of the gap. At 300 K its coefficient is under 100 μV/K in size, so the carriers' own conduction of heat would leave a poor thermoelectric."]}, "run_times": {"this_property": ["r²SCAN+SOC single point with band energies, 3 runs (14 atoms, 48 k-points): from 9 s (bands at 41 k-points) to 40 s (bands at 181 k-points) on 16 vCPUs, summing to 69 s.", "BoltzTraP2, band interpolation and Boltzmann transport (14 atoms, 13 bands, 239 irreducible k-points): 6 s on 4 vCPUs (AMD EPYC).", "BoltzTraP2, band interpolation and search for valleys (14 atoms, 13 bands, 239 irreducible k-points): 3 s on 4 vCPUs (AMD EPYC).", "Together these used 19 vCPU-minutes."]}}